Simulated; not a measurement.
{"formula": "MgMn4S8", "space_group": "F-43m", "property": "electric field gradients and quadrupole couplings", "method": {"name": "r²SCAN", "program": "dft", "known_error": "In our tests on 74 crystals, none a known magnet or with a U, 83 quadrupole couplings lay typically 10% from the measured ones, but small ones can be far off, and in four salts with nearly degenerate d orbitals Fe's Mössbauer splittings were mostly 1.6 to 3 times too large."}, "notes": ["The gradients are for atoms at rest. Vzz is the tensor's principal value of largest size. A coupling is the size of eQVzz/h, for the isotope's tabulated quadrupole moment Q (Stone, IAEA, INDC(NDS)-0833, 2021). A site's number counts its element's sites in the structure's order.", "The gradients are those of the magnetic state, whose order, uneven filling of the orbitals or slight distortion can give a site a gradient or an asymmetry that the structure's symmetry forbids. Where it makes a site's atoms differ, the largest is given. An NQR line leaves out the hyperfine field of that order, which would split it.", "The remaining notes are on the crystal's structure and ground state.", "Without a U, r²SCAN can turn an insulating sulfide or selenide with moments into a metal, as r²SCAN did GaV₄S₈ in our tests, though most such metals had no gap in HSE06 either.", "r²SCAN can give a metal moments that are too large, or that the real one lacks, and can choose the wrong order."], "caution": "Some of these results are doubtful; see the notes after them.", "structure": {"cell": {"a": 10.025}, "sites": [["Mg", "4a", 0, 0, 0], ["Mn", "16e", 0.3807, 0.3807, 0.3807], ["S", "16e", 0.1378, 0.1378, 0.1378], ["S", "16e", 0.617, 0.617, 0.617]], "relaxed_in": "r²SCAN", "starting_structure": "a calculated one from the Materials Project"}, "values": {"sites": {"Mg": {"Vzz_1e21_V_per_m2": 0.0}, "Mn": {"Vzz_1e21_V_per_m2": -0.6, "asymmetry": 0.0, "Vzz_axis": "along ⟨111⟩", "isotope": "55Mn", "quadrupole_coupling_size_MHz": 4.77, "highest_NQR_line_MHz": 1.43}, "S1": {"Vzz_1e21_V_per_m2": -4.6, "asymmetry": 0.0, "isotope": "33S", "quadrupole_coupling_size_MHz": 7.72, "highest_NQR_line_MHz": 3.86}, "S2": {"Vzz_1e21_V_per_m2": 0.85, "asymmetry": 0.0, "isotope": "33S", "quadrupole_coupling_size_MHz": 1.43, "highest_NQR_line_MHz": 0.715}}}, "ground_state": {"method": "r²SCAN", "program": "dft", "energy_above_hull_meV_per_atom": 56, "magnetic_order": "ferromagnetic"}, "notes_on_the_results": {"notes": ["Among the atoms of Mn, Vzz lies along 4 different directions.", "By Löwdin's projections, Mn's d orbitals hold 5.33 electrons, and dxy + dx²−y² − (dxz + dyz)/2 − dz² is −0.01, with z along the axis of Vzz. These counts move charge from anions to cations, so they compare only between sites with like neighbours, and to about 0.03 electron. A positive imbalance makes Vzz more positive, but uneven p orbitals, which aren't counted, often outweigh it.", "At S1 and S2, a coarser mesh of k-points may change the gradient by up to a quarter, or by 0.04 × 10²¹ V/m² where it is small.", "The remaining notes are on the crystal's structure and ground state.", "Another structure of this formula, one from the Materials Project in space group R-3m, lies 24 meV per atom below the crystal.", "The Mn ions lie on a symmetry axis and, by a rough count from the net moment, may have their d level partly filled, and no run started from a Jahn–Teller distortion that alternates from ion to ion. So r²SCAN could have missed a gap that needs such a distortion, or an order of the orbitals or charges."]}, "run_times": {"this_property": ["r²SCAN single point with electric field gradients (13 atoms, 9×9×9 k-mesh, spin-polarised): 24 s on 16 vCPUs (Intel Xeon).", "r²SCAN single point with electric field gradients (13 atoms, 7×7×7 k-mesh, spin-polarised): 79 s on 4 vCPUs (Intel Xeon).", "r²SCAN single point (13 atoms, 7×7×7 k-mesh, spin-polarised): 1.7 min on 4 vCPUs (Intel Xeon).", "Together these used 18 vCPU-minutes."]}}